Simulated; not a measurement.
{"formula": "Ba4AgZr3O12", "space_group": "Im-3m", "property": "electric field gradients and quadrupole couplings", "method": {"name": "r²SCAN", "program": "dft", "known_error": "In our tests on 74 crystals, 83 quadrupole couplings of various elements lay typically 10% from the measured ones, and within 25% four times in five, though small ones can be far off."}, "notes": ["The gradients are for atoms at rest. Vzz is the tensor's principal value of largest size. A coupling is the size of eQVzz/h, for the isotope's tabulated quadrupole moment Q (Stone, IAEA, INDC(NDS)-0833, 2021). A site's number counts its element's sites in the structure's order."], "caution": "Some of these results are doubtful; see the notes after them.", "values": {"sites": {"Ag": {"Vzz_1e21_V_per_m2": 0.0}, "Ba": {"Vzz_1e21_V_per_m2": -0.41, "asymmetry": 0.0, "isotope": "137Ba", "quadrupole_coupling_size_MHz": 2.32, "highest_NQR_line_MHz": 1.16}, "Zr": {"Vzz_1e21_V_per_m2": 8.86, "asymmetry": 0.0, "isotope": "91Zr", "quadrupole_coupling_size_MHz": 37.7, "highest_NQR_line_MHz": 11.3}, "O1": {"Vzz_1e21_V_per_m2": -1.21, "asymmetry": 0.0, "Vzz_axis": "along ⟨100⟩ (towards a neighbouring Zr)", "isotope": "17O", "quadrupole_coupling_size_MHz": 0.751, "highest_NQR_line_MHz": 0.225}, "O2": {"Vzz_1e21_V_per_m2": 12.3, "asymmetry": 0.0, "Vzz_axis": "along ⟨100⟩ (along its bonds to Ag and Zr)", "isotope": "17O", "quadrupole_coupling_size_MHz": 7.61, "highest_NQR_line_MHz": 2.28}}}, "structure": {"cell": {"a": 8.363}, "sites": [["Ag", "2a", 0, 0, 0], ["Ba", "8c", 0.25, 0.25, 0.25], ["Zr", "6b", 0, 0.5, 0.5], ["O", "12d", 0.25, 0, 0.5], ["O", "12e", 0.2515, 0, 0]], "relaxed_in": "r²SCAN", "starting_structure": "a calculated one from the Alexandria database"}, "ground_state": {"method": "r²SCAN", "program": "dft", "energy_above_hull_meV_per_atom": 63, "magnetic_order": "none"}, "notes_on_the_results": {"notes": ["By Löwdin's projections, O1's p orbital along the axis of Vzz holds 1.66 electrons, and the two across it 1.67 each on average; O2's p orbital along the axis of Vzz holds 1.44 electrons, and the two across it 1.75 each on average. These counts move charge from anions to cations, so they compare only between sites with like neighbours, and to about 0.03 electron. In our tests such counts followed large changes of a gradient, but not always those of about 10%.", "At Ba and Zr, a coarser mesh of k-points may change the gradient by up to a quarter, or by 0.04 × 10²¹ V/m² where it is small.", "The remaining notes are on the crystal's structure and ground state.", "The ground state's Fermi level lies about 0.9 eV below a gap of about 3.0 eV, with 3 holes between them for every 20 atoms.", "By the formula's charges, there are holes on its Ag or its anions, which r²SCAN may spread too far. So the real crystal may have moments or a gap, as most other salts with such holes do in our calculations."]}, "run_times": {"this_property": ["r²SCAN single point with electric field gradients (20 atoms, 9×9×9 k-mesh): 13 s on 16 vCPUs (Intel Xeon).", "r²SCAN single point with electric field gradients (20 atoms, 7×7×7 k-mesh): 21 s on 4 vCPUs (Intel Xeon).", "r²SCAN single point (20 atoms, 7×7×7 k-mesh): 32 s on 4 vCPUs (Intel Xeon).", "Together these used 7.0 vCPU-minutes."]}}